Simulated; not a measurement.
{"formula": "ZrCuZn3", "space_group": "P2_1/m", "property": "orbital make-up of the electronic states", "method": {"name": "r²SCAN, with Löwdin's projections of the states", "program": "our DFT code", "known_error": "In our tests on 61 crystals, our DFT code and VASP agreed within 0.05 eV on a centre and 1 point on a share nine times in ten, but another choice of orbitals often changes a share by 10 to 60% of itself, and typically moves a centre by 0.1 eV, or by 0.3 for an early metal's d and 0.7 for a metal's p."}, "notes": ["Our DFT code projects the states on free atoms' orbitals, made orthogonal by Löwdin's method, and our own script averages over energy, so counts and shares are approximate.", "A shell's centre is the mean energy of the middle 80% of its filled states, over all its element's atoms, and its marks are the means around their 10% and 90% points. Its count includes its share of the bonds, so a formally empty shell has one too.", "In our tests against measurement (in arXiv:1505.05245 and arXiv:2007.11150), r²SCAN put the d states of Zn and Cd 1.6 to 3.2 eV too high.", "Energies are from the Fermi level, and states are counted down to −12 eV, or −17 for Zr 4d and Zn 3d. A shell may have gaps between its marks, so its centre is a mean and needn't be a level. Weight in a distant band can pull a mark far out, and the centre too.", "Densities of states are of both spins, and are converged to about 5%, except beside narrow peaks and in dips. Those at the Fermi level are averaged over about 0.1 eV, so beside a steep edge they take in its tail.", "The rest of the states lies in shells that aren't named, such as most elements' outer s, or in no orbital, as between the atoms. Most metals' empty p shells aren't projected on, so their neighbours' counts and shares take in part of that weight."], "structure": {"cell": {"a": 5.914, "b": 4.064, "c": 6.63, "beta": 107.99}, "sites": [["Zr", "2e", 0.1658, 0.25, 0.2013], ["Cu", "2e", 0.81, 0.25, 0.448], ["Zn", "2e", 0.1548, 0.25, 0.7704], ["Zn", "2e", 0.4913, 0.25, 0.626], ["Zn", "2e", 0.6389, 0.25, 0.0332]], "relaxed_in": "r²SCAN", "starting_structure": "a calculated one from the Alexandria database"}, "values": {"filled_shells": {"Zr 4d": {"electrons_per_atom": 3.7, "centre_eV": -1.89, "lower_mark_eV": -5.8, "upper_mark_eV": -0.3}, "Cu 3d": {"electrons_per_atom": 9.8, "centre_eV": -3.3, "lower_mark_eV": -4.2, "upper_mark_eV": -2.5}, "Zn 3d": {"electrons_per_atom": 9.9, "centre_eV": -7.61, "lower_mark_eV": -8.2, "upper_mark_eV": -7.0}}, "states_at_the_fermi_level_per_eV_per_atom": 0.4, "mean_states_per_eV_per_atom_in_ranges_from_the_fermi_level": {"−1.5 to 0 eV": 0.49, "−0.3 to 0 eV": 0.41, "0 to 0.3 eV": 0.47, "0 to 1.5 eV": 0.4}, "shares_at_the_fermi_level_percent": {"Zr 4d": 60, "Cu 3d": 5, "Zn 3d": 2, "the rest": 33}, "states_at_the_fermi_level_per_eV_per_atom_of_its_element": {"Zr 4d": 1.21, "Cu 3d": 0.096, "Zn 3d": 0.013}}, "ground_state": {"method": "r²SCAN", "program": "our DFT code", "energy_above_hull_meV_per_atom": 68, "magnetic_order": "none"}, "notes_on_the_results": {"notes": ["Within 1.5 eV of the Fermi level the density of states, per eV and atom and averaged over about 0.1 eV, is highest (0.56) at −1.05 eV. Within 1.5 eV of the Fermi level it is lowest (0.19) at +1.35 eV."]}, "run_times": {"this_property": ["Our DFT code, r²SCAN single point with density of states (10 atoms, 378 k-points, 2,112-point k-mesh for the density of states): 38 s on 16 vCPUs (AMD EPYC)."]}}